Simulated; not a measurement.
{"material": "AlN with Ca on 8.33% of the cation sites and Hf on 8.33% of the cation sites, as a (0001) film at -2% biaxial strain", "wanted": "its permittivity, stiffness and piezoelectric constants", "series": ["AlN with 4 X on cation sites and 4 Hf on cation sites, in a cell of 48 formula units, as a film at -2% strain: the element X changes", "AlN with 4 Ca on cation sites and 4 X on cation sites, in a cell of 48 formula units, as a film at -2% strain: the element X changes", "AlN with 4 Ca on cation sites and 4 Hf on cation sites, in a cell of 48 formula units, as a film: the strain changes", "AlN with n Ca on cation sites and n Hf on cation sites, in a cell of 48 formula units, as a film at -2% strain: the number n changes"], "method": "Plane-wave PAW DFT in our DFT code, at 0 K, in a neutral periodic cell of 48 formula units, Al40Ca4Hf4N48, with a smooth cutoff centred at 570 eV (510 in HSE06). Structures were searched with the learned potential PET-MAD, and relaxed on the forces of r²SCAN+rVV10. The cations are in one fixed quasi-random arrangement. The film is a bulk cell with no surfaces, whose plane is held at this strain from the same composition's stress-free wurtzite phase (positive is tensile). Its height is free. Values in r²SCAN, PBEsol and LDA are each relaxed again in that functional, on its own lattice. Gaps are between the last filled and the first empty level on four k-points that include Γ, after a search for lower electronic states, and HSE06's are on the r²SCAN+rVV10 structures. Optical permittivities and Born charges are by perturbation theory, on k-points that our DFT code refines. The ions' harmonic response, the stiffness and the Berry phases are by finite differences on the k-point (¼, ¼, ¼).", "definitions": "Permittivities are relative and at fixed strain, stiffnesses are at fixed field, and piezoelectric constants are the proper ones. All are those of one domain, with no part from moving walls, hopping defects or a change of phase. Axis 3 is c, from a cation to the anion that it bonds along c, and the tensors are averaged about it. d33f = e33/C33 and e31f = e31 − e33·C13/C33 are a clamped film's, kt² = e33²/(e33² + ε₀·ε33·C33), and the sound speed is the longitudinal one at open circuit. Stiffnesses are the slopes of the stress in the strained state, and C13 is that of σ3. The effective polar frequency is that at which one vibration with all the Born charges' strength would give the ions' part of the permittivity. The shifts are means along axis 3, for a field or a strain along it, and linearity is tested only there. Coordinations are Hoppe's effective ones.", "known_errors": ["Mean errors of r²SCAN+rVV10 against measurements at room temperature, with marks that were set beforehand: undoped wurtzites' stiffness, 5% on 15 values (mark 10%); undoped wurtzites' piezoelectric constants, 17% on 6 values (mark 20%); undoped wurtzites' static permittivity, 8% on 5 values (mark 15%); AlScN's stiffness, 5% on 14 values (mark 10%) and 8% on 6 changes with doping (mark 50%); AlScN's piezoelectric constants e, 10% on 11 values (mark 20%) and 22% on 2 changes with doping (mark 50%); AlScN's piezoelectric constants d, 13% on 7 values (mark 30%); d33 in wurtzite alloys other than AlScN, 57% on 4 values (mark 30%), which misses; their gain in d33, 37% on 6 changes with doping (mark 50%); AlN alloys' coupling, 36% on 7 values (mark 30%) and 65% on 2 changes with doping (mark 50%), which misses; AlN alloys' sound speed, 6% on 5 values (mark 7%) and 20% on 3 changes with doping (mark 50%); AlN alloys' static permittivity, 19% on 8 values (mark 20%); wurtzites' optical permittivity, 12% on 11 values (mark 10%) and 37% on 5 changes with doping (mark 50%), which misses.", "For AlN and its alloys alone, the sizes were off by these amounts: static permittivity −35 to +15% (9 values); constants e −13 to +24% (14 values); constants d −22 to +28% (9 values); coupling −4 to +94% (7 values); stiffness −16 to +14% (19 values); optical permittivity −6 to −3% (3 values).", "Most alloys' measured values are films' or resonators', and laboratories differ by up to about half, so that error may not all be the method's. Strained films, GaN's piezoelectric constants and hosts other than AlN, GaN and ZnO weren't checked against measurements.", "Against denser k-meshes, in three alloys, the semilocal permittivities, stiffnesses and e33 moved by 0.2% at most, and the shears' e by under 2%.", "In 8 polar cells VASP, along our DFT code's patterns of shifts, differed on average by 12.6% in the ions' part of ε33, 1.2% in e33 and 0.3% in C33.", "In 12 nitride alloys, the standard deviation between two or three quasi-random arrangements was 0 to 8% in e33, 1 to 12% in d33f and 0 to 5% in ε33."], "phases": {"wurtzite": {"static_permittivity_33": {"r²SCAN+rVV10": 10.45, "r²SCAN": 10.5, "PBEsol": 11.17, "LDA": 10.91}, "static_permittivity_11": {"r²SCAN+rVV10": 8.5, "r²SCAN": 8.51, "PBEsol": 9.06, "LDA": 8.89}, "optical_permittivity_33": {"r²SCAN+rVV10": 4.83, "r²SCAN": 4.81, "PBEsol": 5.28, "LDA": 5.2}, "optical_permittivity_11": {"r²SCAN+rVV10": 4.58, "r²SCAN": 4.56, "PBEsol": 5.0, "LDA": 4.93}, "e33_C_per_m2": {"r²SCAN+rVV10": 1.27, "r²SCAN": 1.22, "PBEsol": 1.34, "LDA": 1.41}, "e31_C_per_m2": {"r²SCAN+rVV10": -0.72, "r²SCAN": -0.7, "PBEsol": -0.74, "LDA": -0.77}, "e15_C_per_m2": {"r²SCAN+rVV10": -0.51, "r²SCAN": -0.49, "PBEsol": -0.52, "LDA": -0.54}, "d33f_pm_per_V": {"r²SCAN+rVV10": 3.74, "r²SCAN": 3.61, "PBEsol": 4.26, "LDA": 4.29}, "e31f_C_per_m2": {"r²SCAN+rVV10": -1.18, "r²SCAN": -1.14, "PBEsol": -1.25, "LDA": -1.32}, "thickness_coupling_kt2_percent": {"r²SCAN+rVV10": 4.9, "r²SCAN": 4.5, "PBEsol": 5.4, "LDA": 5.9}, "C33_GPa": {"r²SCAN+rVV10": 339, "r²SCAN": 338, "PBEsol": 314, "LDA": 328}, "C11_GPa": {"r²SCAN+rVV10": 356, "r²SCAN": 355, "PBEsol": 332, "LDA": 346}, "C12_GPa": {"r²SCAN+rVV10": 160, "r²SCAN": 158, "PBEsol": 154, "LDA": 162}, "C13_GPa": {"r²SCAN+rVV10": 123, "r²SCAN": 120, "PBEsol": 120, "LDA": 128}, "C44_GPa": {"r²SCAN+rVV10": 90, "r²SCAN": 91, "PBEsol": 82, "LDA": 85}, "sound_speed_along_c_km_per_s": {"r²SCAN+rVV10": 9.26, "r²SCAN": 9.24, "PBEsol": 8.96, "LDA": 9.07}, "gap_eV": {"r²SCAN+rVV10": 2.84, "r²SCAN": 2.86, "PBEsol": 2.43, "LDA": 2.41, "HSE06": 3.65}, "lattice_constants_A": {"r²SCAN+rVV10": [3.139, 5.122], "r²SCAN": [3.143, 5.13], "PBEsol": [3.146, 5.128], "LDA": [3.122, 5.085]}, "what_explains_them_in_r²SCAN+rVV10": {"c_over_a": 1.632, "mean_u": 0.3796, "least_and_most_buckling_of_a_column_A": [0.3, 0.72], "volume_per_cation_site_A3": 21.85, "density_g_per_cm3": 4.157, "by_element": {"Al": {"coordination": 3.9, "bond_A": 1.884, "bader_charge_e": 2.5, "born_charge_11_33_e": [2.56, 2.7], "shift_against_N_pm_per_MV_per_cm": 0.23, "shift_against_N_pm_per_percent_of_strain": 0.69}, "Ca": {"coordination": 4.0, "bond_A": 2.229, "bader_charge_e": 1.42, "born_charge_11_33_e": [2.2, 2.32], "shift_against_N_pm_per_MV_per_cm": 0.26, "shift_against_N_pm_per_percent_of_strain": 2.39}, "Hf": {"coordination": 4.1, "bond_A": 2.036, "bader_charge_e": 2.32, "born_charge_11_33_e": [3.6, 3.98], "shift_against_N_pm_per_MV_per_cm": 0.32, "shift_against_N_pm_per_percent_of_strain": 1.66}, "N": {"coordination": 3.7, "bond_A": 1.9, "bader_charge_e": -2.39, "born_charge_11_33_e": [-2.62, -2.77]}}, "mean_stress_in_the_plane_GPa": -8.1, "effective_polar_frequency_11_33_per_cm": [641, 567], "ions'_part_of_the_permittivity_33": {"linear": 5.62, "between fields of ±1 MV/cm": 5.62}, "with_the_ions_clamped": {"e33_C_per_m2": -0.57, "C33_GPa": 454}, "ions'_part_of_e33_C_per_m2": {"linear": 1.83, "between strains of ±0.5%": 1.83}}}}, "changes": {"from": "AlN with Ca on 8.33% of the cation sites and Hf on 8.33% of the cation sites, as a (0001) film at 0% biaxial strain", "the wurtzite phase's static permittivity along c": {"r²SCAN+rVV10": -0.49, "r²SCAN": -0.48, "PBEsol": -0.57, "LDA": -0.55, "methods_agree_on_the_sign": "yes"}, "the wurtzite phase's e33, in C/m²": {"r²SCAN+rVV10": -0.46, "r²SCAN": -0.45, "PBEsol": -0.49, "LDA": -0.5, "methods_agree_on_the_sign": "yes"}, "the wurtzite phase's d33 with its plane clamped, in pm/V": {"r²SCAN+rVV10": -2.22, "r²SCAN": -2.16, "PBEsol": -2.63, "LDA": -2.63, "methods_agree_on_the_sign": "yes"}, "the wurtzite phase's thickness coupling kt², in %": {"r²SCAN+rVV10": -4.7, "r²SCAN": -4.5, "PBEsol": -5.4, "LDA": -5.6, "methods_agree_on_the_sign": "yes"}, "the wurtzite phase's C33, in GPa": {"r²SCAN+rVV10": 49, "r²SCAN": 48, "PBEsol": 49, "LDA": 52, "methods_agree_on_the_sign": "yes"}}, "r²SCAN+rVV10_structure_of_the_wurtzite_phase": {"cell_A": [[9.417, 0.0, 0.0], [0.0, 10.873, 0.0], [0.0, 0.0, 10.245]], "fractional_positions": {"Al": "0.0003 0.9994 0.9977; 0.1640 0.2468 0.9952; 0.0006 0.1621 0.2478; 0.1609 0.4060 0.2500; 0.9974 0.9984 0.5005; 0.1593 0.2509 0.4991; 0.9969 0.1651 0.7478; 0.1621 0.4090 0.7480; 0.0070 0.5025 0.9930; 0.1572 0.7557 0.0043; 0.0009 0.6720 0.2551; 0.1603 0.9260 0.2501; 0.9947 0.5019 0.5095; 0.1572 0.7572 0.5012; 0.9986 0.6683 0.7483; 0.1584 0.9179 0.7537; 0.3302 0.9974 0.9941; 0.5005 0.2532 0.0039; 0.3309 0.1723 0.2435; 0.5053 0.4034 0.2473; 0.5038 0.2466 0.4939; 0.3313 0.1577 0.7521; 0.3281 0.4910 0.0165; 0.5001 0.7507 0.9999; 0.5039 0.9292 0.2566; 0.5065 0.7551 0.5070; 0.4984 0.9150 0.7511; 0.8317 0.2529 0.9892; 0.6687 0.1600 0.2557; 0.6717 0.9965 0.5027; 0.8343 0.2460 0.5043; 0.6649 0.1644 0.7410; 0.8372 0.4178 0.7524; 0.6662 0.5016 0.9966; 0.8415 0.7508 0.9921; 0.8385 0.9230 0.2563; 0.6756 0.5002 0.5111; 0.8378 0.7524 0.5086; 0.6739 0.6711 0.7488; 0.8396 0.9152 0.7479", "Ca": "0.3334 0.0117 0.5002; 0.5030 0.4007 0.7562; 0.3294 0.6672 0.7656; 0.6669 0.0053 0.9911", "Hf": "0.3275 0.6723 0.2297; 0.3306 0.4915 0.4819; 0.8410 0.4132 0.2486; 0.6718 0.6756 0.2530", "N": "0.9975 0.0036 0.1848; 0.1594 0.2480 0.1811; 0.9972 0.1647 0.4358; 0.1385 0.4121 0.4313; 0.9983 0.0044 0.6860; 0.1633 0.2441 0.6882; 0.9971 0.1665 0.9354; 0.1687 0.4139 0.9385; 0.0143 0.5091 0.1821; 0.1486 0.7633 0.1890; 0.9957 0.6624 0.4394; 0.1437 0.9105 0.4277; 0.0015 0.4992 0.6943; 0.1433 0.7619 0.6811; 0.0048 0.6642 0.9362; 0.1632 0.9165 0.9436; 0.3323 0.0034 0.1923; 0.5069 0.2416 0.1891; 0.3289 0.2069 0.4204; 0.5257 0.4131 0.4348; 0.3266 0.9931 0.7160; 0.4937 0.2152 0.6691; 0.3344 0.1691 0.9425; 0.4959 0.4221 0.9751; 0.3319 0.4820 0.2110; 0.5049 0.7684 0.1849; 0.3332 0.6791 0.4381; 0.5219 0.9074 0.4344; 0.3118 0.4848 0.6695; 0.5210 0.7568 0.6846; 0.3270 0.6609 0.9985; 0.4771 0.9011 0.9322; 0.6728 0.9995 0.2094; 0.8328 0.2396 0.1812; 0.6723 0.1648 0.4405; 0.8351 0.4143 0.4475; 0.6718 0.9971 0.6946; 0.8341 0.2524 0.6883; 0.6621 0.2002 0.9197; 0.8379 0.4221 0.9451; 0.6627 0.4992 0.1866; 0.8464 0.7578 0.1839; 0.6726 0.6642 0.4495; 0.8358 0.9136 0.4432; 0.6887 0.5102 0.6899; 0.8370 0.7506 0.6909; 0.6683 0.6680 0.9441; 0.8579 0.9054 0.9280"}}, "run_times": ["one phase's search with PET-MAD, and its r²SCAN+rVV10 relaxations in our DFT code, 2 runs (96 atoms): 186 to 216 s each on 8 vCPUs (AMD EPYC).", "one phase's r²SCAN+rVV10 relaxations in our DFT code as a clamped film, with starts and steps from PET-MAD (96 atoms): 126 s on 8 vCPUs (AMD EPYC).", "r²SCAN+rVV10 relaxations and responses to fields and strains, for 1 phase, in our DFT code (96 atoms): 578 s on 16 vCPUs (AMD EPYC).", "the phases relaxed again in r²SCAN, in our DFT code, with steps from PET-MAD (96 atoms): 68 s on 8 vCPUs (Intel Xeon).", "r²SCAN relaxations and responses to fields and strains, for 1 phase, in our DFT code (96 atoms): 794 s on 16 vCPUs (Intel Xeon).", "the phases relaxed again in PBEsol, in our DFT code, with steps from PET-MAD (96 atoms): 66 s on 8 vCPUs (Intel Xeon).", "PBEsol relaxations and responses to fields and strains, for 1 phase, in our DFT code (96 atoms): 304 s on 16 vCPUs (AMD EPYC).", "the phases relaxed again in LDA, in our DFT code, with steps from PET-MAD (96 atoms): 68 s on 8 vCPUs (AMD EPYC).", "LDA relaxations and responses to fields and strains, for 1 phase, in our DFT code (96 atoms): 754 s on 16 vCPUs (Intel Xeon).", "HSE06 single points in our DFT code, with a search for lower electronic states (96 atoms): 160 s on 16 vCPUs (Intel Xeon)."]}